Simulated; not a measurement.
{"formula": "K6CoF8", "space_group": "R-3m", "property": "effective masses", "method": {"name": "r²SCAN+U without spin–orbit coupling or phonons, as the bare bands' conductivity masses, averaged over each edge's carriers at 300 K", "program": "The DFT code and BoltzTraP2 26.3.1"}, "notes": ["A carrier's mass is the harmonic mean over directions.", "The distance to the next band is the least at one k-point, among the states within 0.1 eV of the edge.", "A density-of-states mass is that of one band with both spins which would hold as many carriers.", "The moments are held in their order, which a real crystal may have lost at 300 K. Another order, even of nearly the same energy, can halve or double a heavy mass.", "Values are capped at 50 mₑ. A heavier mass is only rough, and the interpolation's noise can make it far too light.", "These masses can depend strongly on the U, and with the same U two codes differed by a quarter in one of our tests. Real carriers in such a crystal may hop as small polarons, which are left out.", "Coordinates of k are in the reciprocal axes of the conventional cell.", "The remaining notes are on the crystal's structure and ground state.", "In our tests on five chlorides and bromides, the gap in r²SCAN with a U was up to 1.5 eV too narrow. We have tested no fluoride, whose gap may be several eV too narrow.", "r²SCAN+U can choose the wrong magnetic order, or give one to a crystal that really has none.", "With a U, an order of the d orbitals can distort a crystal far more than it really does."], "caution": "Some of these results are doubtful; see the notes after them.", "structure": {"cell": {"a": 7.375, "c": 17.991}, "sites": [["K", "9d", 0.5, 0, 0.5], ["K", "9e", 0.5, 0, 0], ["Co", "3a", 0, 0, 0], ["F", "6c", 0, 0, 0.2498], ["F", "18h", 0.1338, 0.8662, 0.0666]], "relaxed_in": "r²SCAN+U (U = 2.3 eV on Co)", "starting_structure": "a calculated one, made by putting other elements into a structure from the Materials Project or the Crystallography Open Database and relaxing it with the learned potential PET-OMat"}, "values": {"electron_mass_mₑ": 0.96, "electron_density_of_states_mass_mₑ": 0.55, "effective_density_of_conduction_states_at_300_K_per_cm3": 1e+19, "conduction_bottom_at": "Γ", "distance_to_the_next_conduction_band_of_its_spin_eV": 0.07, "distance_to_the_conduction_bottom_of_the_other_spin_eV": 0.07, "hole_mass_mₑ": "over 50", "hole_masses_by_direction_mₑ": {"in the ab plane": "over 50", "along c": "over 50"}, "hole_density_of_states_mass_mₑ": 26, "effective_density_of_valence_states_at_300_K_per_cm3": 3.4e+21, "valence_top_at": "zone-boundary point k = (0, 0.5, 1)", "distance_to_the_next_valence_band_of_its_spin_eV": 0.0, "distance_to_the_valence_top_of_the_other_spin_eV": 0.89}, "ground_state": {"method": "r²SCAN+U", "program": "dft", "energy_above_hull_meV_per_atom": 26, "magnetic_order": "ferromagnetic", "kind_of_order_is_decided_in_this_method": false}, "notes_on_the_results": {"notes": ["Holes, whose edge lies at the zone-boundary point k = (0, 0.5, 1): 170 mₑ in the ab plane and 400 along c, with a harmonic mean of 210. Their density-of-states mass, that of one band with both spins which would hold as many carriers as all their valleys do, is 26.1 mₑ. At the edge's own wavevector, the next band of its spin lies 0.03 eV lower. Among the states within 0.1 eV of the edge, that vertical distance falls to zero. The other spin's edge lies about 0.89 eV lower.", "The remaining notes are on the crystal's structure and ground state.", "The crystal's structure is within 0.1 Å of space group Fm-3m.", "The crystal's relaxation began in space group Fm-3m with 15 atoms in the primitive cell, and didn't keep that symmetry.", "The magnetic order is undecided, since the lowest states are too close to rank with confidence. The spins lie 7.4 Å or more apart and hardly couple, so they would be paramagnetic at all but the lowest temperatures."], "on_the_method": {"known_error": "We have no test on magnets or on bands as narrow as its holes', whose masses depend strongly on the functional and the U, and whose real carriers often hop as small polarons."}}, "run_times": {"this_property": ["r²SCAN+U single point with band energies, 5 runs (15 atoms, 6×6×6 k-mesh, spin-polarised): from 16 s (bands at 32 k-points) to 52 s (bands at 320 k-points) on 16 vCPUs, summing to 3.0 min.", "BoltzTraP2, band interpolation and Boltzmann transport (15 atoms, 5 bands, 130 irreducible k-points): 4 s on 4 vCPUs (AMD EPYC).", "Together these used 48 vCPU-minutes."]}}